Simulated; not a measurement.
{"formula": "Ho2Ni2In", "space_group": "Cmmm", "property": "surface energy and work function", "of": {"face": "(0 1 0)", "terminations": ["Ho, with Ni at 0.86 Å beneath it as cut", "In, with Ho at 1.96 Å beneath it as cut"]}, "method": {"name": "r²SCAN on a slab", "program": "our DFT code", "known_error": "In our r²SCAN tests, work functions were 0.2 eV too low on average and up to 0.7 (37 faces of 16 crystals), and five elements' mean surface energies within 21% of measurement; compounds' are untested."}, "notes": ["The slab has no spin, so any moment that Ni would take up at the face is left out.", "The surface stress is rough: in our test on one face of a metal, it went from 0.8 to 1.9 N/m with the mesh and the thickness.", "The cut breaks 28.6 Ho–In (3.29 Å) and 7.1 Ni–In (2.82 Å) bonds per nm², for the two new faces together.", "The slab's two sides differ, so its energy and stress are their means, and any pair of numbers is in the order of the terminations.", "The slab is bare and stoichiometric. A learned potential (PET-OMat) chose its cut and starting positions, from which r²SCAN relaxed it, with its middle held. A reconstruction may have been missed, and no other thickness was tried.", "The remaining notes are on the crystal's structure and ground state.", "Ho is calculated as trivalent, with its 4f electrons held in the core, so their moment and levels are left out. Its PAW file is pslibrary's, regenerated with an added f projector that was set by agreement with VASP."], "caution": "The crystal's structure or ground state is in some doubt; see the notes after the results.", "values": {"mean_surface_energy_J_per_m2": 1.28, "work_function_eV": [2.88, 4.15], "mean_tensile_surface_stress_averaged_over_directions_N_per_m": 0.6, "outer_atoms_move_out_from_slab_middle_A": [{"Ho": -0.06}, {"In": -0.1}]}, "structure": {"cell": {"a": 3.867, "b": 14.139, "c": 3.619}, "sites": [["Ho", "4i", 0, 0.1387, 0], ["Ni", "4j", 0, 0.3005, 0.5], ["In", "2c", 0.5, 0, 0.5]], "relaxed_in": "r²SCAN", "starting_structure": "a calculated one from the Materials Project", "slab": {"atoms": 10, "thickness_A": 14.1, "surface_cell": {"a": 3.62, "b": 3.87, "gamma": 90.0}}}, "ground_state": {"method": "r²SCAN", "program": "our DFT code", "energy_above_hull_meV_per_atom": 0, "magnetic_order_without_4f_moments": "none"}, "notes_on_the_results": {"notes": ["The remaining notes are on the crystal's structure and ground state.", "Learned potentials relaxed some other structures of this formula and put them higher, and DFT didn't calculate them, so one may still be lower."]}, "run_times": {"this_property": ["The learned potential PET-OMat, first guess at the structure, which DFT may not use (5 atoms): 7 s on 4 vCPUs (AMD EPYC).", "The learned potential PET-OMat, screening and relaxations of candidate slabs, 3 runs (at most 112 atoms): from 30 s (1 face) to 2.1 min (12 faces) on 16 vCPUs (AMD EPYC), summing to 3.1 min.", "Our DFT code, r²SCAN relaxation in a fixed cell, 4 runs (cell with vacuum): from 18 s (10 atoms, 100 k-points, 5 steps) to 49 s (20 atoms, 50 k-points, 4 steps) on 16 vCPUs (AMD EPYC), summing to 2.5 min.", "Our DFT code, r²SCAN single point, 4 runs: from 39 s (5 atoms, 2,016 k-points) to 85 s (10 atoms, 210 k-points, cell with vacuum) on 4 vCPUs (AMD EPYC), summing to 3.9 min.", "Our DFT code, r²SCAN single point, 4 runs: from 32 s (10 atoms, 1,008 k-points) to 72 s (20 atoms, 112 k-points, cell with vacuum) on 16 vCPUs (AMD EPYC), summing to 3.8 min.", "Together these used 2.8 vCPU-hours.", "These runs were for 4 cuts of its faces together."]}}